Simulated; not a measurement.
{"formula": "NaIrCl4", "space_group": "C2/m", "property": "orbital make-up of the electronic states", "method": {"name": "r²SCAN+rVV10, with Löwdin's projections of the states", "program": "our DFT code", "known_error": "In our tests on 61 crystals, our DFT code and VASP agreed within 0.05 eV on a centre and 1 point on a share nine times in ten, but another choice of orbitals often changes a share by 10 to 60% of itself, and typically moves a centre by 0.1 eV, or by 0.3 for an early metal's d and 0.7 for a metal's p."}, "notes": ["Our DFT code projects the states on free atoms' orbitals, made orthogonal by Löwdin's method, and our own script averages over energy, so counts and shares are approximate.", "A shell's centre is the mean energy of the middle 80% of its filled states, over all its element's atoms, and its marks are the means around their 10% and 90% points. Its count includes its share of the bonds, so a formally empty shell has one too.", "Energies are from the valence-band top, and states are counted down to −12 eV, or −17 for Cl 3p. A shell may have gaps between its marks, so its centre is a mean and needn't be a level. Weight in a distant band can pull a mark far out, and the centre too.", "The shares of the highest filled and the lowest empty state are means over any states that are degenerate with them. Those within 0.3 eV can differ, since a flatter band nearby can outweigh that state.", "The rest of the states lies in shells that aren't named, such as most elements' outer s, or in no orbital, as between the atoms. Most metals' empty p shells aren't projected on, so their neighbours' counts and shares take in part of that weight.", "These states are calculated without spin–orbit coupling, which would split Ir 5d.", "The remaining notes are on the crystal's structure and ground state.", "In our tests on compounds of Rh, Ir, Pd, Pt or Au with oxygen or a halogen, the gap in r²SCAN+rVV10 was typically 30 to 50% narrower than HSE06's, which may itself be too wide."], "values": {"filled_shells": {"Ir 5d": {"electrons_per_atom": 7.4, "centre_eV": -2.37, "lower_mark_eV": -5.7, "upper_mark_eV": -0.2}, "Cl 3p": {"electrons_per_atom": 5.4, "centre_eV": -3.37, "lower_mark_eV": -5.8, "upper_mark_eV": -1.2}}, "shares_within_0.3_eV_of_the_valence_band_top_percent": {"Ir 5d": 58, "Cl 3p": 40, "the rest": 2}, "shares_within_0.3_eV_of_the_conduction_band_bottom_percent": {"Ir 5d": 56, "Cl 3p": 36, "the rest": 8}, "shares_of_the_highest_filled_state_percent": {"Ir 5d": 64, "Cl 3p": 35, "the rest": 1}, "shares_of_the_lowest_empty_state_percent": {"Ir 5d": 58, "Cl 3p": 33, "the rest": 8}}, "structure": {"cell": {"a": 11.065, "b": 3.595, "c": 6.85, "beta": 103.01}, "sites": [["Na", "2a", 0, 0, 0], ["Ir", "2d", 0, 0.5, 0.5], ["Cl", "4i", 0.1179, 0, 0.4157], ["Cl", "4i", 0.3734, 0, 0.1728]], "relaxed_in": "r²SCAN+rVV10", "starting_structure": "a calculated one from the Alexandria database"}, "ground_state": {"method": "r²SCAN+rVV10", "program": "our DFT code", "energy_above_hull_meV_per_atom": 48, "magnetic_order": "none"}, "run_times": {"this_property": ["Our DFT code, r²SCAN+rVV10 single point with density of states (6 atoms, 256 k-points, 2,304-point k-mesh for the density of states): 21 s on 16 vCPUs (Intel Xeon)."]}}